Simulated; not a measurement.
{"formula": "Ge2Ta2O7", "space_group": "Cmc2_1", "property": "band gap", "method": {"name": "HSE06, without phonons or spin–orbit coupling, but for the values that name the coupling", "program": "dft", "known_error": "In our tests on 25 oxides of early transition metals to which it gave 2 to 4 eV, HSE06 missed the measured gap, mostly an edge of absorption, by 0.4 eV on average, and was usually too wide."}, "notes": ["HSE06's band edges were sought on its k-mesh, at points where the ground state's bands lie at or near their edges, and where its own levels pointed to a narrower gap. So a place that symmetry doesn't fix is usually taken from those bands, and is only rough.", "The change that spin–orbit coupling makes to the gap is from HSE06 made self-consistent with it.", "Coordinates of k are in the reciprocal axes of the conventional cell."], "structure": {"cell": {"a": 3.907, "b": 26.117, "c": 5.691}, "sites": [["Ge", "4a", 0, 0.0672, 0], ["Ge", "4a", 0, 0.2116, 0.3516], ["Ta", "4a", 0, 0.3374, 0.4053], ["Ta", "4a", 0, 0.4449, 0.9353], ["O", "4a", 0, 0.0577, 0.3508], ["O", "4a", 0, 0.1495, 0.9347], ["O", "4a", 0, 0.2768, 0.2201], ["O", "4a", 0, 0.2981, 0.6849], ["O", "4a", 0, 0.3863, 0.1219], ["O", "4a", 0, 0.4059, 0.603], ["O", "4a", 0, 0.494, 0.1676]], "relaxed_in": "r²SCAN", "starting_structure": "a calculated one from the Alexandria database"}, "values": {"band_gap_eV": 2.97, "gap_type": "indirect", "valence_top_at": "near k = (0.51, 0, 0)", "conduction_bottom_at": "zone-boundary point k = (0, 1, 0)", "least_direct_gap_eV": 3.53, "least_direct_gap_at": "near k = (0, 1, 0.22)", "band_gap_with_spin_orbit_eV": 2.95, "least_direct_gap_with_spin_orbit_eV": 3.52}, "ground_state": {"method": "r²SCAN", "program": "dft", "energy_above_hull_meV_per_atom": 160, "band_gap_eV": 2.27, "band_gap_with_spin_orbit_eV": 2.25, "magnetic_order": "none"}, "run_times": {"this_property": ["HSE06 single point with band energies, 2 runs (22 atoms, bands at 3 k-points): 22 s (15 k-points) and 61 s (48 k-points) on 16 vCPUs (AMD EPYC).", "HSE06+SOC single point with band energies (22 atoms, 15 k-points, bands at 3 k-points): 1.9 min on 32 vCPUs (AMD EPYC).", "Together these used 85 vCPU-minutes."]}}